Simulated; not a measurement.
{"formula": "Tl4Ra3O9", "space_group": "R32", "property": "spin–orbit splittings at the band edges", "method": {"name": "r²SCAN with spin–orbit coupling", "program": "dft", "known_error": "In our tests on 11 semiconductors with no atom heavier than tellurium, r²SCAN's split-off energies were typically 5% under the measured ones (in Carrier and Wei, arXiv:cond-mat/0403409), while its gaps are usually too narrow, and its spin splittings have had only one test against measurement (Sakano et al., arXiv:1205.3005)."}, "notes": ["The bands, and so the gap, were made self-consistent with spin–orbit coupling, with no atom moved.", "The remaining notes are on the crystal's structure and ground state.", "Nearly all the compounds of Ra from which the hull is built are copies of like elements' compounds, so a missing competing phase is likelier than usual."], "caution": "The crystal's structure or ground state is in some doubt; see the notes after the results.", "structure": {"cell": {"a": 6.142, "c": 25.575}, "sites": [["Tl", "6c", 0, 0, 0.1598], ["Tl", "6c", 0, 0, 0.2822], ["Ra", "3a", 0, 0, 0], ["Ra", "6c", 0, 0, 0.4196], ["O", "9d", 0.4507, 0, 0], ["O", "18f", 0.0124, 0.5492, 0.4431]], "relaxed_in": "r²SCAN", "starting_structure": "a guess, made by putting other elements into another crystal's structure, with its cell estimated from like compounds, by learned potentials and a fit to DFT's volumes"}, "values": {"r²SCAN_gap_without_the_coupling_eV": 0.07, "r²SCAN_gap_with_the_coupling_eV": 0.0}, "ground_state": {"method": "r²SCAN", "program": "dft", "energy_above_hull_meV_per_atom": 38, "magnetic_order": "none"}, "notes_on_the_results": {"notes": ["With the coupling any gap is under 0.05 eV in this functional, so there are no band edges to tell of.", "HSE06 with the coupling keeps a gap, of 0.55 eV.", "The remaining notes are on the crystal's structure and ground state.", "In r²SCAN, a gap as narrow as this crystal's is often half the real one, or less.", "Spin–orbit coupling takes the ground state's density of states at the Fermi level from 0.00 to 0.08 per eV per atom."]}, "run_times": {"this_property": ["r²SCAN+SOC single point with band energies (16 atoms, 108 k-points, with a search for the band edges over many further k-points): 6.7 min on 16 vCPUs (Intel Xeon)."]}}